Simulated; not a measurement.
{"formula": "Zr3TiN4", "space_group": "Pm-3m", "property": "core-level shift in X-ray photoemission", "of": {"line": "N 1s", "reference": "TiN, in space group 225"}, "method": {"name": "r²SCAN without spin–orbit coupling, with a core electron lifted to the Fermi level on one atom in a supercell of 32 atoms, and the valence electrons relaxed (ΔSCF). Our own script subtracts the reference crystal's result", "program": "VASP 6.6.1", "known_error": "Our only tests on magnets were ten lines of Fe, Co, Ni, NiO, Co₃Sn₂S₂, CuBi₂O₄ and VN (to which r²SCAN gives moments), of which divalent Cu's lay 1.5 eV below the measured one, and the others from 0.7 below to 0.4 above, while in ionic oxides without moments most lines were about 1 eV too high."}, "notes": ["The spins were started in the crystal's antiferromagnetic order. The reference, TiN, is calculated with no moments allowed, so any shift includes what the moments themselves do.", "The sites of N are numbered as the structure lists them, and a value without a site is the mean over its atoms.", "A positive shift is a higher binding energy than the reference's. The initial-state part is from the level's depth in the ground state, and the screening part is positive where the hole is screened less well than in the reference. Satellites, vibrations and surfaces are left out.", "The level's depth is from the crystal's own cell, and the screening part from two runs of the supercell with the same settings, with the hole and without. There the hole's atom is a species of its own, and the others may have softer PAW files.", "The reference was calculated at its measured structure."], "caution": "The crystal's structure or ground state is in some doubt; see the notes after the results.", "values": {"binding_energy_from_the_fermi_level_eV": 397.19, "binding_energy_shift_eV": 0.02, "initial_state_part_eV": 0.01, "screening_part_eV": 0.0, "binding_energy_from_the_fermi_level_by_site_eV": {"N1": 397.29, "N2": 397.15}, "binding_energy_shift_by_site_eV": {"N1": 0.12, "N2": -0.02}, "initial_state_part_by_site_eV": {"N1": 0.01, "N2": 0.02}, "screening_part_by_site_eV": {"N1": 0.11, "N2": -0.03}, "counted_from": "the Fermi level", "reference_counted_from": "the Fermi level"}, "structure": {"cell": {"a": 4.517}, "sites": [["Zr", "3c", 0, 0.5, 0.5], ["Ti", "1a", 0, 0, 0], ["N", "1b", 0.5, 0.5, 0.5], ["N", "3d", 0.5, 0, 0]], "relaxed_in": "r²SCAN", "starting_structure": "an ordered model of a disordered alloy, made by putting other elements into a structure from the Materials Project or the Crystallography Open Database and relaxing it with the learned potential PET-OMat"}, "ground_state": {"method": "r²SCAN", "program": "our DFT code", "energy_above_hull_meV_per_atom": 63, "magnetic_order": "antiferromagnetic", "kind_of_order_is_decided_in_this_method": false}, "notes_on_the_results": {"notes": ["The remaining notes are on the crystal's structure and ground state.", "The magnetic order is undecided, since the lowest states are too close to rank with confidence. Only some starts reach its moments, and DFT often gives such a metal moments that the real one lacks, so this one's may not be real."]}, "run_times": {"this_property": ["VASP, r²SCAN ground state with its core levels, 2 runs: 46 s (2 atoms, 22×22×22 k-mesh) and 9.7 min (16 atoms, 448 k-points, spin-polarised) on 16 vCPUs (AMD EPYC).", "VASP, r²SCAN ΔSCF core-level binding energy from a ground state and a core-hole run, 3 runs (4×4×4 k-mesh): from 6.1 min (54 atoms) to 16 min (32 atoms, spin-polarised) on 16 vCPUs (AMD EPYC), summing to 37 min.", "Together these used 13 vCPU-hours.", "Its runs, timed or not, include those on its reference."]}}